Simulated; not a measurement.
{"material": "amorphous SiO₂/largely crystalline HfO₂ with an oxide layer of 75% Zr and 25% Pm", "family": "dipole layers between amorphous silica and largely crystalline hafnia", "design": {"dopant": "Zr", "codopant": "Pm", "share": 25}, "added_cations_1e14_per_cm2": {"Pm": 1.81, "Zr": 5.44}, "method": "Learned potentials made this structure. NEP89 quenched the two films, and PET-MAD relaxed them, and then, with every mass set to 25 u, melted the middle of the stack at 5000 K, held it at 3200 K for 4.5 ps, cooled it to 1400 K in 9 ps and then to 100 K, and relaxed it. r²SCAN in our DFT code at 500 eV (PAW, Γ point, dipole correction) then relaxed it for up to 12 steps, towards 0.12 eV/Å. Atoms tagged 0 stayed where the potentials put them, and those tagged 2 moved as one body. The undoped stacks' and crystalline oxides' values were calculated beforehand in our DFT code, with the same PAW files. A threshold shift is the vacuum step of a blank, which is the same stack with a layer of HfO₂, less this stack's. The learned potential is poor for open 4f shells, so it melted La in place of Pm, and only the DFT relaxation tells the two apart. There Pm is trivalent, with its 4f electrons held in the core, so their levels are left out of the gap.", "check_against_measurements": "This method missed its check: for six elements, differences between mean shifts were 0.32 V off, where 0.25 was allowed and predicting no change gives 0.44. That supports a large change's direction, and not its size. The other quantities are unchecked. No measured shift was compared for Pm. No measured shift was compared for Zr.", "limits": "There is no silicon channel, gate metal or fixed charge, and the layer was put at the interface by hand. The potentials have no explicit long-range electrostatics. PET-MAD's energies favour large dipoles more than r²SCAN's do, so it probably exaggerates differences between layers. The slab's free faces can set its gap. The melt's height is fixed by an assumed volume for each oxide, which the added thickness mostly repeats.", "note": "This is one small glass. Its step scatters from glass to glass by 0.6 to 1.2 V, depending on the layer, so only the mean of many is a prediction. A state's shares are as our DFT code divides it among the atoms, and another division would give other shares.", "caution": "Some of these results are doubtful; see the notes after them.", "zero_of_the_shifts": "The blank only adds HfO₂ to HfO₂, which should shift nothing, yet its vacuum step lies 0.26 ± 0.05 V from that of the stack with no layer, for an unknown cause. So the zero of these shifts is unsure by about that much, and those from the blank were mostly more negative than the measured ones. This layer's mean shift is negative from the blank and positive from the stack with no layer, so the calculation doesn't show which way it moves a threshold.", "threshold_shift_of_all_cells_V": {"mean": -0.224, "standard_error": 0.069, "cells": 126, "mean_from_the_stack_with_no_layer": 0.037}, "r2SCAN": {"vacuum_step_hafnia_less_silica_eV": -1.903, "slab_gap_eV": 4.136, "highest_filled_state_shares": {"O": 0.95, "Si": 0.01, "Hf": 0.01, "Zr": 0.03, "Pm": 0.0}, "lowest_empty_state_shares": {"O": 0.39, "Si": 0.0, "Hf": 0.61, "Zr": 0.0, "Pm": 0.0}, "threshold_shift_V": 0.226, "largest_force_left_eV_per_angstrom": 0.11, "dopants": {"Pm": {"effective_coordination_number": 5.82, "oxygen_bond_angstrom": 2.432, "share_of_its_oxygens_on_Si": 0.33, "share_of_its_oxygens_on_Hf": 0.58}, "Zr": {"effective_coordination_number": 5.27, "oxygen_bond_angstrom": 2.079, "share_of_its_oxygens_on_Si": 0.41, "share_of_its_oxygens_on_Hf": 0.52}}, "Si_O_Si_bridges": 42, "oxygens_on_one_Si": 12, "O_O_bonds": 0}, "structure_from_the_learned_potentials": {"cell_angstrom": [10.5, 10.5, 29.0], "elements": "O O O O Si O O Si Si Si O O Si O O O O Si Si O O O O O Si Si O Si O O O O O Si Si Si O Si Si Si Si O O O O O O Si O O O O O O O O O O Si Si Si O O Si O O Si O O O Si O O O Hf O O Hf O O O Hf O O Hf O Hf Hf O O O O Hf Hf Hf O O O Hf Hf O O O O O O O Hf Hf Hf Hf O O Hf Hf O O O O Hf O O Hf Hf O Hf O Hf O O O Hf O O O O O O Hf O O O O O O Zr O Zr Zr O O O O O O O O O Pm O Zr O O Zr Pm Zr O", "tags": "01001011111001110110111010011010100000000111001001101010000100000110111021211212122221222112111221122222221111111222111112112112121212122222121111111111111111111111111", "positions_angstrom": [[6.782, 2.084, 7.332], [2.294, 6.365, 13.799], [2.41, 1.189, 8.129], [6.141, 0.869, 5.092], [2.936, 7.786, 13.293], [6.708, 7.78, 6.361], [6.117, 7.215, 11.713], [10.455, 1.133, 11.349], [9.51, 6.352, 8.929], [7.19, 7.364, 12.924], [2.331, 3.698, 12.191], [4.824, 8.987, 5.213], [7.979, 6.825, 6.779], [4.728, 2.412, 11.81], [4.743, 6.144, 9.715], [10.377, 7.087, 10.131], [10.348, 5.186, 8.014], [2.465, 0.372, 9.568], [9.554, 6.187, 11.27], [9.706, 1.882, 7.735], [1.407, 0.952, 10.643], [6.849, 6.306, 14.11], [8.65, 5.486, 10.062], [5.014, 4.557, 7.529], [5.173, 1.022, 11.01], [10.426, 5.354, 6.399], [1.465, 5.712, 5.947], [0.757, 3.865, 12.659], [2.151, 9.34, 9.144], [2.702, 5.34, 8.224], [10.444, 2.616, 12.02], [10.083, 3.88, 5.842], [4.028, 0.636, 14.396], [9.359, 0.531, 8.569], [7.016, 2.098, 5.719], [4.957, 0.007, 5.82], [5.346, 5.989, 5.271], [6.513, 0.741, 8.189], [1.21, 9.049, 7.852], [5.143, 7.518, 5.88], [9.977, 2.309, 6.188], [8.651, 7.043, 12.279], [10.086, 0.089, 12.528], [0.634, 3.978, 14.286], [9.336, 6.486, 5.903], [7.905, 10.429, 8.208], [3.86, 0.383, 10.33], [2.366, 6.455, 7.098], [0.948, 1.643, 5.853], [5.829, 0.137, 12.158], [6.137, 1.215, 9.699], [7.331, 5.355, 6.968], [1.884, 8.996, 13.357], [8.602, 1.874, 5.379], [3.792, 3.72, 9.882], [1.222, 7.476, 7.643], [6.362, 3.542, 5.319], [3.753, 7.246, 6.743], [2.174, 0.802, 6.533], [4.731, 6.532, 11.287], [5.979, 4.816, 6.249], [10.334, 9.829, 8.128], [5.356, 10.391, 7.418], [4.13, 4.898, 8.845], [1.809, 9.721, 6.505], [3.53, 7.492, 11.785], [3.796, 3.685, 11.506], [3.577, 0.885, 5.713], [9.397, 0.931, 10.134], [4.559, 5.056, 12.086], [2.822, 1.024, 15.374], [8.545, 7.534, 8.098], [7.688, 5.538, 22.081], [9.457, 4.253, 20.041], [2.437, 6.658, 22.378], [2.451, 6.852, 20.286], [6.052, 4.107, 19.77], [9.439, 1.406, 22.379], [9.416, 7.224, 20.154], [7.686, 8.065, 21.889], [4.204, 4.572, 18.208], [4.187, 4.074, 23.478], [4.178, 2.817, 21.895], [5.937, 8.03, 23.841], [2.436, 1.409, 22.379], [7.698, 6.818, 18.193], [5.939, 6.656, 22.373], [4.186, 9.323, 23.476], [2.44, 5.224, 23.908], [0.939, 1.685, 18.005], [5.946, 9.396, 20.148], [0.684, 8.064, 21.892], [7.523, 8.113, 19.78], [2.496, 0.362, 18.587], [4.226, 3.123, 19.738], [5.94, 5.222, 23.901], [0.685, 2.815, 21.897], [7.913, 4.234, 18.022], [5.995, 0.283, 18.69], [5.938, 1.407, 22.378], [9.438, 2.779, 23.849], [2.434, 8.031, 23.847], [5.937, 10.471, 23.904], [2.438, 10.473, 23.906], [4.186, 0.292, 22.086], [7.686, 2.814, 21.894], [9.446, 10.096, 16.045], [9.492, 5.65, 18.394], [7.799, 3.011, 19.753], [0.651, 2.948, 19.74], [4.179, 8.169, 19.805], [2.514, 9.402, 20.002], [4.273, 1.572, 18.457], [0.687, 9.32, 23.476], [7.688, 9.319, 23.475], [9.438, 10.469, 23.906], [6.11, 1.6, 20.245], [4.225, 7.987, 14.324], [5.865, 6.857, 20.082], [9.539, 0.526, 17.747], [0.715, 6.818, 18.357], [7.688, 0.29, 22.087], [2.389, 5.545, 18.386], [6.085, 5.356, 17.996], [9.436, 8.028, 23.844], [0.837, 8.186, 19.797], [2.082, 7.938, 16.063], [7.689, 4.073, 23.474], [2.396, 4.123, 19.884], [9.436, 5.222, 23.904], [7.936, 9.672, 18.506], [0.688, 4.071, 23.481], [2.351, 1.637, 20.238], [5.936, 2.782, 23.846], [6.894, 1.6, 14.893], [0.688, 0.288, 22.086], [0.689, 5.537, 22.088], [2.436, 2.781, 23.851], [9.439, 6.656, 22.374], [4.179, 8.067, 21.892], [9.437, 1.636, 20.011], [4.186, 5.54, 22.087], [1.27, 1.008, 14.844], [9.62, 5.95, 16.398], [5.474, 6.792, 16.56], [7.588, 2.809, 16.258], [2.842, 10.42, 16.586], [1.003, 3.236, 16.166], [0.905, 6.582, 15.34], [2.883, 2.545, 15.961], [9.545, 2.402, 16.409], [3.584, 7.211, 18.118], [5.889, 9.558, 16.071], [4.374, 9.556, 18.279], [0.052, 5.215, 12.078], [0.559, 4.209, 18.084], [10.046, 7.951, 14.627], [7.474, 1.656, 17.954], [4.76, 5.458, 14.764], [7.225, 8.807, 13.701], [0.246, 9.817, 14.206], [2.078, 5.114, 16.374], [0.402, 9.776, 18.64], [5.92, 10.495, 14.184], [7.959, 7.958, 15.903], [4.046, 8.455, 16.44], [6.139, 4.241, 16.239]]}, "structure_after_r2SCAN": {"cell_angstrom": [10.5, 10.5, 29.0], "elements": "O O O O Si O O Si Si Si O O Si O O O O Si Si O O O O O Si Si O Si O O O O O Si Si Si O Si Si Si Si O O O O O O Si O O O O O O O O O O Si Si Si O O Si O O Si O O O Si O O O Hf O O Hf O O O Hf O O Hf O Hf Hf O O O O Hf Hf Hf O O O Hf Hf O O O O O O O Hf Hf Hf Hf O O Hf Hf O O O O Hf O O Hf Hf O Hf O Hf O O O Hf O O O O O O Hf O O O O O O Zr O Zr Zr O O O O O O O O O Pm O Zr O O Zr Pm Zr O", "tags": "01001011111001110110111010011010100000000111001001101010000100000110111021211212122221222112111221122222221111111222111112112112121212122222121111111111111111111111111", "positions_angstrom": [[6.782, 2.084, 7.332], [2.578, 6.147, 13.632], [2.41, 1.189, 8.129], [6.141, 0.869, 5.092], [3.165, 7.61, 13.202], [6.708, 7.78, 6.361], [6.336, 7.051, 11.651], [10.507, 1.04, 11.325], [9.535, 6.362, 8.901], [7.42, 7.169, 12.847], [2.454, 3.539, 12.144], [4.824, 8.987, 5.213], [7.979, 6.825, 6.779], [4.847, 2.328, 11.794], [4.854, 6.099, 9.662], [10.489, 7.059, 10.057], [10.348, 5.186, 8.014], [2.513, 0.345, 9.548], [9.74, 6.121, 11.2], [9.706, 1.882, 7.735], [1.452, 0.916, 10.615], [7.167, 6.03, 13.964], [8.732, 5.476, 10.057], [5.014, 4.557, 7.529], [5.244, 0.929, 10.997], [10.426, 5.354, 6.399], [1.465, 5.712, 5.947], [0.882, 3.749, 12.561], [2.183, 9.321, 9.122], [2.702, 5.34, 8.224], [10.495, 2.513, 12.023], [10.083, 3.88, 5.842], [4.215, 0.346, 14.198], [9.359, 0.531, 8.569], [7.016, 2.098, 5.719], [4.957, 0.007, 5.82], [5.346, 5.989, 5.271], [6.513, 0.741, 8.189], [1.21, 9.049, 7.852], [5.143, 7.518, 5.88], [9.977, 2.309, 6.188], [8.902, 7.004, 12.232], [10.197, -0.072, 12.456], [0.774, 3.899, 14.181], [9.336, 6.486, 5.903], [7.905, 10.429, 8.208], [3.902, 0.338, 10.328], [2.366, 6.455, 7.098], [0.948, 1.643, 5.853], [5.957, -0.017, 12.066], [6.166, 1.217, 9.691], [7.331, 5.355, 6.968], [2.108, 8.808, 13.298], [8.602, 1.874, 5.379], [3.837, 3.69, 9.858], [1.222, 7.476, 7.643], [6.362, 3.542, 5.319], [3.753, 7.246, 6.743], [2.174, 0.802, 6.533], [4.918, 6.436, 11.23], [5.979, 4.816, 6.249], [10.334, 9.829, 8.128], [5.356, 10.391, 7.418], [4.13, 4.898, 8.845], [1.809, 9.721, 6.505], [3.74, 7.43, 11.676], [3.915, 3.592, 11.469], [3.577, 0.885, 5.713], [9.413, 0.905, 10.138], [4.71, 4.959, 12.032], [3.009, 0.691, 15.181], [8.545, 7.534, 8.098], [7.926, 5.014, 21.781], [9.681, 3.753, 19.763], [2.674, 6.133, 22.078], [2.67, 6.344, 20.001], [6.295, 3.657, 19.509], [9.676, 0.882, 22.079], [9.654, 6.708, 19.864], [7.924, 7.54, 21.589], [4.461, 4.113, 17.96], [4.424, 3.55, 23.178], [4.416, 2.293, 21.594], [6.174, 7.506, 23.54], [2.674, 0.885, 22.079], [7.943, 6.413, 17.901], [6.176, 6.132, 22.072], [4.423, 8.799, 23.175], [2.677, 4.699, 23.607], [1.137, 1.252, 17.755], [6.166, 8.91, 19.701], [0.921, 7.54, 21.591], [7.763, 7.675, 19.483], [2.66, -0.126, 18.357], [4.497, 2.618, 19.442], [6.177, 4.698, 23.601], [0.922, 2.291, 21.596], [8.116, 3.828, 17.768], [6.166, -0.211, 18.188], [6.175, 0.882, 22.077], [9.675, 2.255, 23.549], [2.672, 7.507, 23.547], [6.174, 9.946, 23.604], [2.675, 9.948, 23.605], [4.424, -0.232, 21.785], [7.924, 2.29, 21.593], [9.643, 9.706, 15.825], [9.719, 5.204, 18.152], [7.981, 2.512, 19.467], [0.879, 2.492, 19.463], [4.398, 7.704, 19.542], [2.701, 8.899, 19.795], [4.494, 1.119, 18.131], [0.924, 8.795, 23.176], [7.925, 8.795, 23.174], [9.675, 9.945, 23.606], [6.328, 1.125, 19.924], [4.51, 7.794, 14.172], [6.116, 6.375, 19.794], [9.753, 0.124, 17.549], [0.964, 6.358, 18.064], [7.925, -0.235, 21.787], [2.65, 5.068, 18.143], [6.303, 4.972, 17.758], [9.674, 7.504, 23.544], [1.063, 7.704, 19.512], [2.356, 7.509, 15.916], [7.926, 3.548, 23.174], [2.634, 3.61, 19.603], [9.674, 4.698, 23.603], [8.256, 9.215, 18.226], [0.925, 3.547, 23.18], [2.585, 1.136, 19.963], [6.173, 2.258, 23.545], [7.13, 1.272, 14.651], [0.925, -0.236, 21.786], [0.927, 5.012, 21.787], [2.673, 2.257, 23.551], [9.676, 6.131, 22.074], [4.416, 7.542, 21.591], [9.66, 1.134, 19.708], [4.424, 5.016, 21.786], [1.441, 0.787, 14.665], [9.803, 5.608, 16.164], [5.751, 6.51, 16.328], [7.834, 2.48, 16.001], [2.982, 10.024, 16.319], [1.226, 2.842, 15.929], [1.142, 6.17, 15.149], [3.109, 2.187, 15.808], [9.768, 2.035, 16.156], [3.883, 6.71, 17.884], [6.074, 9.474, 16.162], [4.415, 9.139, 18.081], [0.255, 5.117, 11.939], [0.786, 3.782, 17.822], [10.335, 7.611, 14.479], [7.699, 1.236, 17.653], [5.116, 5.259, 14.553], [7.413, 8.557, 13.711], [0.406, 9.549, 14.065], [2.335, 4.716, 16.147], [0.644, 9.324, 18.374], [6.101, 10.194, 14.059], [8.345, 7.573, 15.757], [4.233, 8.078, 16.279], [6.36, 3.928, 15.951]]}, "notes_on_the_results": {"known_limit": "Where our DFT code holds a lanthanide's 4f shell in the core, it uses pslibrary's PAW files with an added f projector. That projector was set by agreement with VASP, so a repeat in VASP isn't wholly independent. "}, "run_times": ["melt and quench of 2 cells with the learned potential PET-MAD, 64 runs (167 atoms): 2,367 to 5,759 s each on 4 vCPUs (AMD EPYC, Intel Xeon).", "r²SCAN relaxation in our DFT code, 127 runs (167 atoms): 127 to 958 s each on 16 vCPUs (AMD EPYC, Intel Xeon).", "HSE06 single point in our DFT code, 4 runs (167 atoms): 510 to 1,216 s each on 16 vCPUs (AMD EPYC, Intel Xeon)."]}